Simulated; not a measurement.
{"formula": "Ag5UCl12", "space_group": "P-1", "property": "relaxed structure and formation energy", "method": {"name": "r²SCAN+rVV10", "program": "dft", "known_error": "On compounds of Pa to Cm in our tests, with or without rVV10, it missed over 50 measured formation enthalpies by 0.07 to 0.08 eV per atom and 147 volumes by 2.2% on average. Its competing phases and elements may have used any of our builds. Put on one zero, their energies agreed within 0.13 meV per atom in nine of ten, but about one magnetic run in fifty ended in another state."}, "notes": ["A learned potential took the relaxation's first steps, and DFT finished it. No distortion of lower symmetry was looked for, except any that an order of spins or orbitals brings, so the crystal may be unstable against one.", "The hull is built from a list of measured and predicted phases of these elements, in the same method. Most of those were relaxed by a learned potential and then loosely by DFT, which in a few left the potential's cell as it was.", "In our tests the cohesive energies of 22 transition metals missed by 0.4 eV per atom on average, and a compound carries its elements' errors in proportion.", "In our tests the cohesive energies of Th to Cm missed by up to 1 eV per atom.", "A label such as Ag1 counts that element's sites, in the structure's order.", "The formation energy is relative to fcc Ag, α-U and Cl₂ molecules.", "Our list of phases has no other structure of this formula, so none was compared.", "A partly filled 5f shell has several states in r²SCAN, and a calculation can end in one that is up to 0.1 eV per atom above the lowest, with another gap and another ranking of the magnetic orders. In our tests against measurement, r²SCAN bound uranium's fluorides and chlorides too strongly, by 0.06 to 0.24 eV per atom, and most at its highest valences.", "The moments on uranium are the spins alone, without the orbital moment, which opposes the spin and is usually as large or larger. The real moments on uranium, and their order, may be quite different, or they may vanish.", "Uranium has no stable isotope, so this crystal is radioactive.", "Without a U, r²SCAN+rVV10 can turn an insulating oxide or halide with moments into a metal.", "r²SCAN+rVV10 can give a metal moments that are too large, or that the real one lacks, and can choose the wrong order."], "caution": "Some of these results are doubtful; see the notes after them.", "structure": {"cell": {"a": 6.475, "b": 6.391, "c": 12.459, "alpha": 86.77, "beta": 101.5, "gamma": 117.7}, "sites": [["Ag", "1a", 0, 0, 0], ["Ag", "2i", 0.2619, 0.0055, 0.7434], ["Ag", "2i", 0.3335, 0.6532, 0.9971], ["U", "1f", 0.5, 0, 0.5], ["Cl", "2i", 0.0153, 0.3037, 0.1267], ["Cl", "2i", 0.1362, 0.9979, 0.3806], ["Cl", "2i", 0.2344, 0.6814, 0.6152], ["Cl", "2i", 0.3145, 0.3519, 0.8675], ["Cl", "2i", 0.3486, 0.9732, 0.1215], ["Cl", "2i", 0.451, 0.6662, 0.3796]], "relaxed_in": "r²SCAN+rVV10", "before_relaxation": {"source": "a calculated one from the Alexandria database", "space_group": "P-1", "cell": {"a": 6.612, "b": 6.753, "c": 12.937, "alpha": 90.6, "beta": 102.35, "gamma": 113.93}, "sites": [["Ag", "1a", 0, 0, 0], ["Ag", "2i", 0.2576, 0.0029, 0.7567], ["Ag", "2i", 0.3319, 0.6671, 0.9927], ["U", "1f", 0.5, 0, 0.5], ["Cl", "2i", 0.0089, 0.2949, 0.1248], ["Cl", "2i", 0.147, 0.9959, 0.3773], ["Cl", "2i", 0.2499, 0.7308, 0.6078], ["Cl", "2i", 0.3184, 0.3396, 0.8789], ["Cl", "2i", 0.3575, 0.984, 0.1205], ["Cl", "2i", 0.4669, 0.681, 0.3864]]}}, "values": {"formation_energy_eV_per_atom": -1.085, "energy_above_hull_meV_per_atom": 21, "cohesive_energy_eV_per_atom": 3.17, "band_gap_eV": 0.0, "states_at_fermi_level_per_eV_per_atom": 0.25, "unenhanced_sommerfeld_coefficient_mJ_per_K2_per_mol_of_atoms": 0.59, "density_g_per_cm3": 4.47, "volume_Å3_per_atom": 24.83, "magnetic_order": "ferromagnetic", "kind_of_order_is_decided_in_this_method": false, "net_moment_μB_per_formula_unit": 3.0, "dimensions_of_bonding": 3, "is_polar": false, "nearest_neighbours_Å": {"Ag–Cl": 2.52, "U–Cl": 2.52}, "neighbours": {"Ag1": "6 Cl (2 at 2.52, 2 at 2.53 and 2 at 2.93 Å) [AgCl₆ octahedron, uneven bonds, angles 86 to 94°]", "Ag2 and Ag3": "6 Cl at 2.53 to 2.91 Å [AgCl₆ octahedron, uneven bonds, angles 84 to 95°]", "U": "6 Cl (2 at 2.52, 2 at 2.54 and 2 at 2.56 Å) [UCl₆ octahedron]", "Cl1, Cl4 and Cl5": "4 Ag at 2.52 to 2.93 Å", "Cl2, Cl3 and Cl6": "1 U at 2.52 to 2.56 Å and 1 Ag at 2.61 to 2.72 Å"}, "shortest_distances_of_other_pairs_Å": {"Ag–Ag": 3.51, "Ag–U": 3.67}, "lowest_mixture_of_other_formulas": [{"formula": "AgUCl6", "space_group": "R-3", "share_of_atoms": 0.444, "formation_energy_eV_per_atom": -1.69, "structure_is_from": "our own calculations"}, {"formula": "Ag3Cl5", "space_group": "C2/m", "share_of_atoms": 0.296, "formation_energy_eV_per_atom": -0.621, "structure_is_by_analogy": true}, {"formula": "Ag3Cl4", "space_group": "P-1", "share_of_atoms": 0.259, "formation_energy_eV_per_atom": -0.66, "structure_is_by_analogy": true}], "energy_above_that_mixture_meV_per_atom": 21}, "notes_on_the_results": {"notes": ["The states at the Fermi level are averaged over about 0.1 eV. Its bands overlap so little that this average may be what gives it most of them, so they and the Sommerfeld coefficient are only rough.", "Through their 6 Cl, Ag1 and Ag3 each share edges with 8 Ag, and corners with 2 Ag (Ag–Cl–Ag 174 to 177°). Through its 6 Cl, Ag2 shares edges with 3 Ag and 1 U, and corners with 3 Ag (Ag–Cl–Ag 174 to 177°) and 1 U. Through its 6 Cl, U shares edges with 2 Ag, and corners with 2 Ag.", "The magnetic order is undecided, since the lowest states are too close to rank with confidence.", "Any gap is under 0.05 eV, as the valence and conduction bands touch or nearly do. They are at most 0.04 eV apart. r²SCAN puts the filled 5f levels of uranium too high and the empty ones too low, which can close a gap, and then makes its magnetic order unreliable.", "Its bands and formation energy have no values with spin–orbit coupling, since the further runs for that didn't find the crystal's magnetic state again. Those runs have no gap, with the coupling or without it."]}, "run_times": {"relaxation_and_ground_state": ["The learned potential PET-OMat, first guess at the structure, which DFT may not use (18 atoms): 10 s on 4 vCPUs (AMD EPYC).", "r²SCAN+rVV10 single point, 33 runs: from 5 s (18 atoms, 60 k-points, light settings) to 2.5 min (36 atoms, 112 k-points, spin-polarised) on 16 vCPUs, summing to 21 min.", "r²SCAN+rVV10 relaxation, 2 runs (18 atoms, spin-polarised): 5.5 min (108 k-points, 2 steps) and 23 min (90 k-points, 14 steps) on 16 vCPUs (Intel Xeon).", "r²SCAN+rVV10 single point with band energies, 4 runs (18 atoms, 224 k-points, spin-polarised): from 57 s (bands at 70 k-points) to 2.7 min (bands at 306 k-points) on 16 vCPUs, summing to 5.8 min.", "r²SCAN+rVV10 single point with density of states (18 atoms, 60 k-points, 480-point k-mesh for the density of states, spin-polarised): 4.1 min on 16 vCPUs (Intel Xeon).", "r²SCAN+rVV10+SOC single point with density of states (18 atoms, 60 k-points, 480-point k-mesh for the density of states): 28 min on 16 vCPUs (Intel Xeon).", "r²SCAN+rVV10+SOC single point with band energies (18 atoms, 60 k-points, bands at 18 k-points): 2.5 min on 16 vCPUs (Intel Xeon).", "Together these used 24 vCPU-hours."]}}